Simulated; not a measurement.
{"formula": "CrO2F2", "space_group": "P2_1/c", "property": "band gap under pressure", "method": {"name": "r²SCAN+rVV10, from cells of slightly less and more volume with the shape and atoms relaxed, at 0 K", "program": "dft", "known_error": "In our tests of r²SCAN on nine mostly stiff crystals without moments, the gap's dE/d ln V was on average 1.0 eV from the measured one and its dE/dP 7 meV per GPa, though a soft crystal's error per GPa can be many times that."}, "notes": ["Its molecules, chains or layers are only weakly bound to one another, so the modulus, and any slope per GPa, is rough.", "The remaining notes are on the crystal's structure and ground state.", "In a chromate or an alkali metal's vanadate, the gap in r²SCAN+rVV10 can be too wide, as four were by 15 to 23% in our tests."], "caution": "The crystal's structure or ground state is in some doubt; see the notes after the results.", "structure": {"cell": {"a": 5.717, "b": 4.853, "c": 8.823, "beta": 93.06}, "sites": [["Cr", "4e", 0.1924, 0.0574, 0.3749], ["O", "4e", 0.305, 0.1755, 0.9409], ["O", "4e", 0.3969, 0.6126, 0.8134], ["F", "4e", 0.0457, 0.1759, 0.2056], ["F", "4e", 0.1527, 0.6398, 0.0474]], "relaxed_in": "r²SCAN+rVV10", "starting_structure": "a measured one from the Crystallography Open Database"}, "values": {"gap_slope_with_pressure_meV_per_GPa": -72.4, "gap_slope_with_log_volume_eV": 1.4, "least_direct_gap_slope_with_log_volume_eV": 1.44, "hydrostatic_bulk_modulus_GPa": 19.4}, "ground_state": {"method": "r²SCAN+rVV10", "program": "dft", "energy_above_hull_meV_per_atom": 115, "band_gap_eV": 2.87, "magnetic_order": "none"}, "notes_on_the_results": {"notes": ["With 2% less and more volume (steps of 0.02 in ln V), and the shape and atoms relaxed, the pressure changes by +0.42 and −0.35 GPa, which is a bulk modulus of 19.4 GPa. Each 1% of volume changes a by 0.49%, b by 0.42% and c by 0.09%, and the angles too.", "The r²SCAN+rVV10 gap changes by −28 meV when squeezed and by +28 meV when stretched, so dE/d ln V is 1.40 eV and dE/dP is −72.4 meV per GPa.", "The least direct gap changes by −29 meV when squeezed and by +29 meV when stretched, so its dE/d ln V is 1.44 eV and its dE/dP is −74.1 meV per GPa.", "The remaining notes are on the crystal's structure and ground state.", "Started from a learned potential's guess instead, DFT relaxes the crystal into another form, with space group P2_1/c and 13.88 Å³ per atom, which is 10 meV per atom lower, and which the energy above the hull doesn't count."]}, "run_times": {"this_property": ["r²SCAN+rVV10 relaxation in a fixed cell, 7 runs (20 atoms, 168 k-points): from 12 s (2 steps) to 30 s (6 steps) on 16 vCPUs (AMD EPYC), summing to 2.5 min.", "r²SCAN+rVV10 single point with band energies, 3 runs (20 atoms, 36 k-points): from 8 s (bands at 49 k-points) to 10 s (bands at 47 k-points) on 16 vCPUs (AMD EPYC), summing to 27 s.", "Together these used 47 vCPU-minutes."]}}